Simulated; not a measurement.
{"formula": "EuIrGe3", "space_group": "I4mm", "property": "electric field gradients and quadrupole couplings", "method": {"name": "r²SCAN", "program": "dft", "known_error": "These runs use the DFT code's usual PAW data, as the ground state did."}, "notes": ["The gradients are for atoms at rest. Vzz is the tensor's principal value of largest size. A coupling is the size of eQVzz/h, for the isotope's tabulated quadrupole moment Q (Stone, IAEA, INDC(NDS)-0833, 2021). A site's number counts its element's sites in the structure's order.", "Spin–orbit coupling is left out, which can move the gradients at and beside Eu and Ir. In our tests it moved some heavy elements' by next to nothing, and Bi's in Bi₂Se₃ by over half.", "We haven't compared a gradient at Eu with measurement, so the known error doesn't cover it.", "The gradients are those of the magnetic state, whose order, uneven filling of the orbitals or slight distortion can give a site a gradient or an asymmetry that the structure's symmetry forbids. Where it makes a site's atoms differ, the largest is given. An NQR line leaves out the hyperfine field of that order, which would split it.", "The remaining notes are on the crystal's structure and ground state.", "r²SCAN puts Eu's filled 4f levels too high, which narrows the gap of a compound of divalent Eu or closes it, and its volume can be 5% too small.", "r²SCAN can choose the wrong magnetic order in a metal."], "caution": "Some of these results are doubtful; see the notes after them.", "values": {"sites": {"Eu": {"Vzz_1e21_V_per_m2": 3.14, "asymmetry": 0.02, "isotope": "151Eu", "quadrupole_coupling_size_MHz": 68.5, "highest_NQR_line_MHz": 20.5}, "Ir": {"Vzz_1e21_V_per_m2": -4.43, "asymmetry": 0.03, "Vzz_axis": "along c (towards a neighbouring Ge)", "isotope": "191Ir", "quadrupole_coupling_size_MHz": 87.3, "highest_NQR_line_MHz": 43.7}, "Ge1": {"Vzz_1e21_V_per_m2": -11.3, "asymmetry": 0.0, "isotope": "73Ge", "quadrupole_coupling_size_MHz": 53.6, "highest_NQR_line_MHz": 8.94}, "Ge2": {"Vzz_1e21_V_per_m2": 17.5, "asymmetry": 0.12, "isotope": "73Ge", "quadrupole_coupling_size_MHz": 83.1, "highest_NQR_line_MHz": 13.8}}}, "structure": {"cell": {"a": 4.426, "c": 10.055}, "sites": [["Eu", "2a", 0, 0, 0], ["Ir", "2a", 0, 0, 0.346], ["Ge", "2a", 0, 0, 0.5831], ["Ge", "4b", 0, 0.5, 0.2414]], "relaxed_in": "r²SCAN", "starting_structure": "a calculated one from the Materials Project"}, "ground_state": {"method": "r²SCAN", "program": "dft", "energy_above_hull_meV_per_atom": 0, "magnetic_order": "antiferromagnetic"}, "notes_on_the_results": {"notes": ["By Löwdin's projections in the DFT code, Ir's d orbitals hold 8.09 electrons, and dxy + dx²−y² − (dxz + dyz)/2 − dz² is −0.06, with z along the axis of Vzz. These counts move charge from anions to cations, so they compare only between sites with like neighbours, and to about 0.03 electron. A positive imbalance makes Vzz more positive, but uneven p orbitals, which aren't counted, often outweigh it.", "The gradient at Ir is less sure than the known error says.", "At Eu, Ge1 and Ge2, a coarser mesh of k-points may change the gradient by up to a quarter, or by 0.04 × 10²¹ V/m² where it is small.", "The remaining notes are on the crystal's structure and ground state.", "Spin–orbit coupling takes the ground state's density of states at the Fermi level from 0.46 to 0.58 per eV per atom."]}, "run_times": {"this_property": ["r²SCAN single point with electric field gradients (10 atoms, 2,304 k-points, spin-polarised): 5.1 min on 16 vCPUs (Intel Xeon).", "r²SCAN single point with electric field gradients on a coarser k-mesh as a check (10 atoms, 960 k-points, spin-polarised): 74 s on 16 vCPUs (Intel Xeon).", "r²SCAN single point (10 atoms, 512 k-points, spin-polarised): 90 s on 16 vCPUs (AMD EPYC).", "Together these used 2.1 vCPU-hours."]}}